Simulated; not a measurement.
{"step": "CH3N(CH3)NH* → N(CH3)2* + NH*", "face": "TiN(100)", "about": "Part of a network of reactions for the thermal atomic layer deposition of TiN on itself. The slab was cut from the crystal at rev-vdW-DF2's lattice (a = 4.230 Å), and is 6.4 Å thick, with its lowest 50% of atoms held and N and Ti outermost. In rev-vdW-DF2 it had the lowest surface energy of 6 endings with the film's own formula, of 6 low-index faces that aren't polar, each in its smallest cell. In rev-vdW-DF2's tests of this slab with Cl, CO and an adatom, a finer k-mesh than the energies' moved an energy of adsorption by up to 0.03 eV (1.4%), a wider cell (where the site was the same) by 0.010 eV (0.5%), and more held layers by 0.12 eV (6.2%), where the percentages are of those energies' mean size. Its low work function can bring the program's warning of density in the vacuum, but 7.5 Å more vacuum moved the energies of NH₃, NH₂ and Br by under 0.001 eV (0.1% of their binding). Vibrations are taken on a rigid slab, so by the reduced mass the stretch of a bond to one of its N, other than H's, can be a quarter or more too low.", "method": "Plane-wave PAW DFT in our DFT code. rev-vdW-DF2 made the structures and vibrations, from starts that learned potentials proposed, and r²SCAN+rVV10, optB88-vdW and RPBE are single points on those structures. optB88-vdW is close kin to rev-vdW-DF2, so their agreement shows little, and RPBE has no dispersion, so it binds large fragments too weakly. A star marks what is adsorbed. Each fragment is alone in its cell on a clean face, where a film that grows is crowded and rough. Energies are electronic, with no zero-point energy unless they say so. The slab is Ti48N48, with its lowest 48 atoms held, in a cell of 1.07 nm² by 22.5 Å, with a dipole correction. Its k-mesh is 2×2 shifted for structures and 3×3 for energies, which are extrapolated from a Gaussian smearing of 0.2 eV. Each energy had a search for lower electronic states. rev-vdW-DF2's also tested for a magnet, and the other methods have spin only where it found one. Wavenumbers are with the slab held still, so by the reduced mass the stretch of a bond to one of its atoms is too low, by up to about half where that atom is much the lighter. Reactants and products are each at their lowest found, and apart, from runs that aren't among those timed here. Atoms count as bonded within 1.22 times the sum of their covalent radii plus 0.1 Å, and hollows of different stacking aren't told apart.", "search": "The learned potential PET-MAD began 18 scans and 40 guesses with the bonds half made, and refined the lowest, which it also tried at 24 other places. Another learned potential climbed from 32 copies of the lowest tops. DFT tried 1 of the lowest paths, and a lower one may exist. Moves between sites and conformers are taken to be faster than the step. One calculator jumped between all these structures, which is the likely cause of any warning on its trajectory's energy.", "known_errors": ["Against 15 barriers of small molecules on Ru, Rh, Ir and NiAl, derived from measurements (three are those of functionals that match molecular beams, one of them RPBE), the mean absolute error was 0.41 eV (46% of the mean size) in rev-vdW-DF2, 0.50 (55%) in r²SCAN+rVV10, 0.35 (39%) in optB88-vdW and 0.16 (18%) in RPBE. On average rev-vdW-DF2 put the 7 from the gas 0.56 eV (77%) too low, the 5 splittings on the surface 0.29 eV (31%) too low and the 3 recombinations 0.28 eV (22%) too high. In rev-vdW-DF2, 29 differences between them of over 0.2 eV (0.87 on average) were 58% off, and 86% had the right sign. So rev-vdW-DF2 missed our pass mark (0.2 eV and 25%, with differences under 50% off and 85% right in sign). RPBE met it. Trends between faces are barely tested. No measured case had a halogen, a precursor or a large ligand, or was on Mo or a silicide.", "A random 162 steps were searched again on PET-MAD alone, about three times as hard and from another seed. In rev-vdW-DF2 its top was over 0.1 eV lower (about 14% of a typical barrier) in 24, and that much higher in 11. Only 10 of the lower ones were converged saddles that lead to the products, and those were at most 0.5 eV lower.", "As a test of the program alone, VASP made r²SCAN+rVV10 single points on the same structures for 1099 steps of smaller fragments without spin. Its barriers differed from our DFT code's by a mean 0.004 eV (0.6% of their mean size), and by at most 0.03."], "outcome": "The top is a saddle that was converged on DFT's forces, with a negative curvature along its mode. DFT relaxations from its two sides gave the structures before and after it. Those could stop at 0.05 eV/Å, so either may be a shelf and no true minimum.", "top_above_the_reactants_eV": {"rev-vdW-DF2": 0.96, "r²SCAN+rVV10": 0.93, "optB88-vdW": 0.87, "RPBE": 0.92, "range": "0.09 eV, 10% of their mean size (0.09 eV without RPBE)"}, "reaction_energy_eV": {"rev-vdW-DF2": -0.4, "r²SCAN+rVV10": -0.61, "optB88-vdW": -0.56, "RPBE": -0.79, "range": "0.39 eV, 66% of their mean size (0.21 eV without RPBE)", "signs": "agree"}, "rates": {"about": "By transition-state theory, at kT/h over the highest in free energy of the top and the two sides, with no tunnelling, diffusion or count of equivalent paths. Where two fragments meet, a constant is per site, and is to be multiplied by both coverages. The adsorbate's atoms vibrate harmonically on a rigid slab, with imaginary modes and those under 50 cm⁻¹ raised to that, which understates the entropy of what is loosely bound.", "°C": [200, 300, 400], "forward": {"rev-vdW-DF2_zero_point_change_to_the_top_eV": -0.11, "rev-vdW-DF2_prefactor_over_the_top_at_300_°C_per_s": "1.5e+13", "log10_rate_constant_per_s": {"rev-vdW-DF2": [4.0, 5.7, 6.9], "r²SCAN+rVV10": [4.3, 5.9, 7.1], "optB88-vdW": [4.9, 6.4, 7.5], "RPBE": [4.4, 6.0, 7.1], "range": [0.9, 0.7, 0.6], "range_without_RPBE": [0.9, 0.7, 0.6]}}, "backward": {"rev-vdW-DF2_zero_point_change_to_the_top_eV": 0.01, "rev-vdW-DF2_prefactor_over_the_top_at_300_°C_per_s": "1.1e+12", "log10_rate_constant_per_s": {"rev-vdW-DF2": [-2.5, 0.0, 1.8], "r²SCAN+rVV10": [-4.5, -1.6, 0.4], "optB88-vdW": [-3.3, -0.6, 1.3], "RPBE": [-6.3, -3.1, -0.9], "range": [3.8, 3.1, 2.7], "range_without_RPBE": [2.0, 1.6, 1.4]}}}, "in_rev-vdW-DF2": {"apart": {"CH3N(CH3)NH*": "N to 1 Ti (×2)", "N(CH3)2*": "N to 1 Ti", "NH*": "N to 1 Ti"}, "along_the_path": {"before": {"eV_against_the_top_on_the_structures_mesh": -0.97, "parting_N5–N10_Å": 1.44, "bonded": "N to 1 Ti (×2)"}, "top": {"eV_against_the_top_on_the_structures_mesh": 0.0, "parting_N5–N10_Å": 1.99, "bonded": "N to 1 Ti (×2)"}, "after": {"eV_against_the_top_on_the_structures_mesh": -1.25, "parting_N5–N10_Å": 3.29, "bonded": "N to 1 Ti (×2)"}}, "at_the_top": {"bonds_to_the_slab_Å": {"N5–Ti(s)": [2.21], "N10–Ti(s)": [1.85]}, "own_bonds_Å": {"C1–N5": 1.45, "N5–C6": 1.45}, "bader_charge_e": -0.83, "bader_charges_e": {"C1": 0.34, "N5": -0.85, "C6": 0.34, "N10": -0.95}, "work_function_eV": {"clean": 3.17, "with_it": 3.06}, "d_band_centre_of_the_bonded_atoms_when_clean_eV": 0.79, "moment_of_the_cell_μB": 0.51, "largest_move_of_a_slab_atom_Å": 0.4, "wavenumbers_cm-1": "528i 86 121 132 178 197 218 263 269 311 313 472 593 829 898 997 1059 1096 1146 1178 1357 1373 1408 1422 1426 1436 2866 2871 2911 2914 2962 2964 3428", "structure_Å": "C1 0.00 0.00 2.89; H2 0.82 -0.73 2.99; H3 -0.84 -0.49 2.37; H4 -0.34 0.28 3.91; N5 0.44 1.15 2.12; C6 1.33 2.00 2.89; H7 2.33 1.52 2.99; H8 1.46 2.96 2.38; H9 0.95 2.20 3.91; N10 -1.22 2.26 2.05; H11 -1.34 2.34 3.06; Ti(s) 0.89 0.85 -0.01; Ti(s) -1.57 2.49 0.24"}}, "run_times": ["a search for a fragment's poses with the learned potential PET-MAD (107 atoms): 384 s on 16 vCPUs (AMD EPYC).", "a search for a step's saddles with the learned potential PET-MAD (107 atoms): 1,092 s on 16 vCPUs (Intel Xeon).", "rev-vdW-DF2 search for a saddle and its ends in our DFT code, with the learned potential PET-MAD choosing the steps (107 atoms): 812 s on 16 vCPUs (Intel Xeon).", "rev-vdW-DF2 relaxation of a slab in our DFT code (96 atoms): 72 s on 16 vCPUs (Intel Xeon).", "rev-vdW-DF2 single point on a slab in our DFT code, with a search for lower electronic states, 3 runs (96 to 107 atoms): 50 to 517 s each on 16 vCPUs (AMD EPYC, Intel Xeon).", "r²SCAN+rVV10 single point on a slab in our DFT code, with a search for lower electronic states (96 atoms): 131 s on 16 vCPUs (AMD EPYC).", "optB88-vdW single point on a slab in our DFT code, with a search for lower electronic states (96 atoms): 105 s on 16 vCPUs (Intel Xeon).", "RPBE single point on a slab in our DFT code, with a search for lower electronic states (96 atoms): 47 s on 16 vCPUs (Intel Xeon).", "searches for saddles and their ends with a learned potential, and not DFT (107 atoms): 21 s on one shared H100.", "r²SCAN+rVV10 single point on a slab in our DFT code, with a search for lower electronic states (107 atoms): 468 s on 32 vCPUs (Intel Xeon).", "optB88-vdW single point on a slab in our DFT code, with a search for lower electronic states (107 atoms): 319 s on 32 vCPUs (Intel Xeon).", "RPBE single point on a slab in our DFT code, with a search for lower electronic states (107 atoms): 180 s on 32 vCPUs (AMD EPYC).", "rev-vdW-DF2 force constants of an adsorbate by finite differences in our DFT code, 2 runs (107 atoms): 370 to 464 s each on 16 vCPUs (AMD EPYC)."]}